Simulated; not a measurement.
{"material": "amorphous Zr₂Al₂O₇", "defect": "La in place of Zr", "method": "These results are calculated by density functional theory, in the hybrid HSE06 unless a key names another functional. The film is modelled by 6 periodic cells, with no surface, which were chosen from 8 for a low energy and a wide gap. First the learned potential PET-MAD-S 1.6 quenched them from the melt at about 60 K/ps, with springs to keep hot anions from pairing. r²SCAN then aged each by keeping whichever of over 100 local disturbances lowered it, and r²SCAN+rVV10 relaxed it to zero stress. Plain r²SCAN then relaxed its atoms once more. Each site is a random Zr atom of a cell. The film only relaxes about the defect, and isn't melted or annealed with it, so an impurity that was there during growth may be bonded otherwise. Our plane-wave PAW DFT code relaxed each charge at fixed volume and spin, first in r²SCAN (500 eV) from distorted starts and from the neighbouring charges' structures, and then in HSE06 (450 eV) from the best of those, at Γ. Spin–orbit coupling and zero-point motion are left out. Charged cells have Kumagai and Oba's correction, and vertical levels that of Gake et al., both in our own code, with the film's dielectric constants from perturbation theory in r²SCAN, at Γ in one to three of its cells.", "known_error": "In our tests, mostly on vacancies, H and main-group guests in oxides and nitrides, a site's thermodynamic level in HSE06 moved by 0.05 eV in VASP at the same structures (root mean square), by 0.2 in a cell four times as large, and by 0.2 with 60% more starts, which moved a mean of six sites by 0.1. Most hardly moved, and a few by 1 eV or more. Those starts moved HSE06's vertical levels by 0.4 eV, and formation energies in both HSE06 and r²SCAN by 0.2, apart from two sites in Si₃N₄. Where we compared them, HSE06's gaps of such cells lay from about 1.5 eV under measured ones (SiO₂ and AlN) to about 1 over (Nb₂O₅), so whether a level near an edge is in a real film's gap isn't settled.", "check_against_measurements": "In HSE06, eleven vertical levels in amorphous oxides were 0.9 eV from measured absorption, photoemission and detrapping energies (root mean square), which misses our bar of 0.6, though an absorption also has the attraction that these leave out. The error in a change was 1.2 eV, against 2.1 for predicting none. HSE06's thermodynamic levels in two silicate glasses failed against redox potentials in melts: under 80% of pairs were in order, and changes were worse than predicting none. A melt compensates each charge and these cells don't, and the errors follow the defect's charge, by about 1 eV for each unit.", "definitions": "A level is the Fermi level at which two relaxed charges are equal in energy, whatever barrier lies between them. A vertical level keeps the atoms of its first charge, and has no attraction between electron and hole. Each method's edges are its own highest filled and lowest empty levels of the same cell with nothing added. They can be tail states, and they and the film's own traps can lie on the miscoordinated atoms that a fast quench leaves. U is the level at which a charge gains an electron less that at which it loses one. It is given only at sites where every carrier is on or beside the defect, and the spin on the La changes in both steps with no bond between anions made or broken, so its mean needn't be the difference of the mean levels. A carrier counts as spread if under about half of it lies in a sphere of 15 atoms' volume. So small a cell can't hold a shallow, hydrogen-like state. A state with no unpaired electron is spin-restricted. Each method has its own state of each charge, which is the lowest that it found, except that one with a spread carrier has to be 0.7 eV lower to count, and one with a carrier trapped elsewhere 0.5 eV. Charges that weren't tried can be lower, as the film itself can trap further carriers. A bond is any contact within 0.45 Å of the covalent radii's sum that no third atom bridges at over 80°. Formation energies have the Fermi level at the method's own valence edge, and exchange atoms with double hcp La and ω-Zr. They leave out what the glass itself gained, where undoing the defect shows a gain. If the La held all the change, its formal valence would be the charge plus 4. An atom's spin or share is that in its Voronoi cell.", "charges_tried": ["0", "−1"], "site": "3 of 6", "place_angstrom": [7.54, 9.91, 7.02], "bonds_of_the_Zr_that_was_there_in_r2scan": "O at 1.94, O at 2.06, O at 2.07, O at 2.15, O at 2.23, O at 2.47, O at 2.53, O at 2.79 Å", "the_host_cells_atoms_by_number_of_bonds_in_r2scan": {"Al": {"4": 6, "5": 11, "6": 3}, "O": {"2": 1, "3": 41, "4": 27, "5": 1}, "Zr": {"6": 5, "7": 9, "8": 6}}, "structure_before_relaxing_made_from_the_r2scan_host": {"lattice_angstrom": [[10.714, -0.112, -0.117], [-0.111, 10.955, 0.181], [-0.117, 0.184, 10.579]], "positions_angstrom": {"Al1": [8.22, 5.97, 4.53], "Al2": [-0.12, 9.54, 8.45], "Al3": [1.67, 11.92, 8.99], "Al4": [3.03, 5.37, 9.95], "Al5": [2.36, 6.04, 5.57], "Al6": [3.88, 1.42, 3.73], "Al7": [2.24, 8.37, 7.06], "Al8": [3.09, 9.42, 4.25], "Al9": [5.32, 5.04, 1.35], "Al10": [0.44, 10.5, 5.94], "Al11": [8.19, 6.18, 1.5], "Al12": [6.21, 10.92, 4.42], "Al13": [10.07, 7.25, 6.2], "Al14": [9.05, 4.87, 7.51], "Al15": [2.43, 8.72, 9.98], "Al16": [0.48, 9.7, 2.77], "Al17": [6.4, 0.67, 9.99], "Al18": [9.58, 0.92, 4.0], "Al19": [8.04, 8.99, 10.18], "Al20": [10.27, 1.46, 7.39], "O21": [3.46, 7.43, 6.14], "O22": [1.35, 4.75, 6.34], "O23": [5.18, 2.95, 7.46], "O24": [4.55, 4.38, 10.53], "O25": [7.58, 3.0, 1.59], "O26": [10.49, 10.19, 4.18], "O27": [0.03, 1.33, 9.42], "O28": [7.52, 8.66, 8.51], "O29": [3.18, 10.85, 3.2], "O30": [9.52, 5.05, 0.88], "O31": [9.71, 9.64, 9.77], "O32": [1.08, 7.31, 6.11], "O33": [3.54, 7.08, 9.63], "O34": [7.69, 10.77, 10.78], "O35": [8.66, 0.64, 7.5], "O36": [5.28, 4.23, 2.88], "O37": [8.04, 10.95, 4.48], "O38": [4.25, 8.09, 3.63], "O39": [9.62, 4.55, 9.16], "O40": [3.62, 9.01, 1.01], "O41": [9.45, 2.41, 0.06], "O42": [1.24, 5.3, 9.75], "O43": [9.86, 9.13, 6.68], "O44": [9.32, 5.28, 5.77], "O45": [4.66, 10.03, 5.07], "O46": [3.22, 2.28, 2.34], "O47": [9.79, 1.19, 2.27], "O48": [10.56, 1.17, 5.52], "O49": [6.85, 3.41, 5.56], "O50": [5.54, 9.14, 7.09], "O51": [0.85, 3.25, 1.36], "O52": [8.86, 7.26, 0.18], "O53": [2.43, 5.87, 3.78], "O54": [8.99, 2.66, 4.07], "O55": [9.31, 3.02, 7.04], "O56": [4.94, 0.8, 0.14], "O57": [1.74, 8.62, 3.27], "O58": [7.41, 7.53, 2.46], "O59": [2.77, 5.2, 1.28], "O60": [2.07, 10.51, 10.01], "O61": [8.18, 5.06, 3.06], "O62": [6.55, 6.13, 5.12], "O63": [6.73, 2.38, 9.48], "O64": [6.9, 5.35, 0.56], "O65": [1.14, 8.31, 8.6], "O66": [1.11, 2.54, 7.71], "O67": [3.78, 1.5, 5.49], "O68": [9.22, 7.45, 4.58], "O69": [6.28, -2.27, 10.36], "O70": [6.42, 0.61, 5.99], "O71": [7.17, 8.8, 5.33], "O72": [0.19, 4.42, 3.54], "O73": [3.35, 1.3, 7.99], "O74": [9.58, 9.36, 1.94], "O75": [1.88, 2.93, 4.71], "O76": [3.47, 9.21, 8.28], "O77": [1.38, 7.54, 0.54], "O78": [9.65, 6.64, 7.86], "O79": [4.77, 6.65, 1.66], "O80": [1.06, -0.05, 1.41], "O81": [2.39, 2.13, 10.19], "O82": [5.61, 6.62, 7.51], "O83": [6.43, 9.87, 2.97], "O84": [0.66, 10.96, 7.73], "O85": [7.36, 4.45, 8.02], "O86": [3.86, 4.81, 5.86], "O87": [3.2, 4.16, 8.53], "O88": [5.94, 11.2, 8.5], "O89": [2.13, 9.81, 5.86], "O90": [5.67, 1.46, 3.52], "Zr91": [3.04, 0.32, 0.98], "Zr92": [10.71, 3.5, 5.26], "Zr93": [9.77, 0.45, 11.0], "Zr94": [5.72, 4.83, 6.61], "Zr95": [4.5, 0.0, 6.83], "Zr96": [7.2, 2.18, 7.24], "Zr97": [2.76, 7.1, 2.16], "Zr98": [5.23, 8.06, 8.8], "Zr99": [9.63, 3.32, 2.13], "Zr100": [2.14, 3.94, 2.8], "Zr101": [8.36, 9.04, 3.54], "Zr102": [10.45, 6.58, 9.86], "Zr103": [5.53, 8.5, 1.83], "Zr104": [5.37, 7.84, 5.46], "Zr105": [7.83, 4.01, 10.19], "Zr106": [4.36, 2.7, 9.4], "Zr107": [0.49, 3.38, 9.95], "Zr108": [6.79, 3.18, 3.46], "Zr109": [2.87, 3.12, 6.61], "La110": [7.54, 9.91, 7.02]}}, "gap_in_hse06_ev": 5.06, "gap_in_r2scan_ev": 3.94, "levels": [{"charges": "0/−1", "above_valence_edge_in_hse06_ev": 1.21, "below_conduction_edge_in_hse06_ev": 3.85, "above_valence_edge_in_r2scan_ev": 0.58, "notes_on_hse06": ["Here the spin changes on the atoms beside the La, and hardly on the La itself."]}], "vertical_levels": [{"from_charge": "0", "to_charge": "−1", "above_valence_edge_in_hse06_ev": 3.16, "below_conduction_edge_in_hse06_ev": 1.9}], "states_in_hse06": [{"charge": "0", "unpaired_electrons": 1, "carriers": "on or beside the defect", "lowest_of_the_charges_tried_at_fermi_levels": "below 1.21 eV", "formation_energy_in_r2scan_ev": 2.27, "bonds_of_the_added_La": "O at 2.24, O at 2.34, O at 2.41, O at 2.50, O at 2.53, O at 2.75, O at 2.75, O at 2.76 Å", "atoms_with_most_spin": [{"atom": "O28", "spin": 0.5, "from_the_added_atom_angstrom": 2.5, "bonds": "Al at 1.90, Zr at 2.13, La at 2.53 Å"}, {"atom": "O69", "spin": 0.47, "from_the_added_atom_angstrom": 3.7, "bonds": "Al at 1.97, Zr at 2.12, Zr at 2.19 Å"}], "other_minima": [{"uncorrected_energy_over_this_in_hse06_ev": 0.87, "unpaired_electrons": 1}], "unpaired_electrons_tried_in_either_method": [1], "starts": {"HSE06": 3, "r²SCAN": 12}, "largest_force_ev_per_angstrom": 0.036, "relaxed_positions_of_atoms_that_moved_over_0.15_angstrom": {"Al2": [0.32, 9.79, 8.89], "Al6": [3.61, 1.57, 3.93], "Al12": [6.11, 10.91, 4.54], "Al17": [6.27, 0.4, 10.11], "Al19": [8.36, 8.97, 10.9], "O22": [1.44, 4.6, 6.21], "O28": [7.11, 8.43, 9.57], "O29": [3.0, 10.94, 3.39], "O30": [9.45, 4.89, 0.82], "O31": [9.57, 9.69, 9.67], "O32": [1.1, 7.14, 6.15], "O34": [7.69, 10.8, 10.98], "O35": [8.68, 0.83, 7.62], "O37": [7.95, 11.08, 4.29], "O40": [3.46, 9.06, 1.07], "O43": [10.01, 9.08, 6.59], "O45": [4.61, 9.93, 5.21], "O50": [5.62, 9.05, 7.28], "O52": [9.25, 7.18, 0.27], "O55": [9.44, 3.09, 6.98], "O58": [7.48, 7.88, 1.91], "O60": [1.74, 10.38, 9.86], "O61": [8.22, 5.27, 2.99], "O67": [3.77, 1.36, 5.71], "O69": [5.62, -1.46, 10.23], "O72": [0.28, 4.29, 3.55], "O73": [3.44, 1.25, 8.14], "O75": [2.33, 2.85, 4.54], "O78": [9.5, 6.67, 7.75], "O88": [5.94, 11.36, 8.54], "O89": [2.02, 9.71, 5.85], "O90": [5.48, 1.47, 3.66], "Zr91": [2.99, 0.47, 1.16], "Zr95": [4.57, -0.07, 6.96], "Zr98": [5.15, 7.95, 8.9], "Zr101": [8.27, 9.16, 3.58], "Zr102": [10.56, 6.59, 9.67], "Zr103": [5.41, 8.63, 1.82], "La110": [7.87, 9.67, 7.51]}}, {"charge": "−1", "unpaired_electrons": 0, "lowest_of_the_charges_tried_at_fermi_levels": "above 1.21 eV", "formation_energy_in_r2scan_ev": 2.86, "correction_included_in_hse06_ev": 0.0, "bonds_of_the_added_La": "O at 2.28, O at 2.35, O at 2.36, O at 2.38, O at 2.54, O at 2.74, O at 2.79, O at 2.87 Å", "other_minima": [{"uncorrected_energy_over_this_in_hse06_ev": 0.23, "unpaired_electrons": 0}], "unpaired_electrons_tried_in_either_method": [0], "starts": {"HSE06": 2, "r²SCAN": 8}, "largest_force_ev_per_angstrom": 0.028, "relaxed_positions_of_atoms_that_moved_over_0.15_angstrom": {"Al2": [0.38, 9.8, 8.96], "Al6": [3.57, 1.53, 3.96], "Al12": [6.11, 10.84, 4.57], "Al17": [6.11, 0.12, 10.15], "Al19": [8.31, 8.92, 10.76], "O22": [1.44, 4.62, 6.26], "O26": [10.35, 10.21, 4.11], "O28": [7.27, 8.35, 9.34], "O29": [2.94, 10.92, 3.41], "O30": [9.47, 4.89, 0.8], "O32": [1.1, 7.15, 6.14], "O35": [8.68, 0.87, 7.66], "O37": [7.92, 11.1, 4.24], "O40": [3.36, 9.03, 1.18], "O43": [10.0, 9.06, 6.54], "O45": [4.57, 9.92, 5.24], "O50": [5.65, 9.06, 7.29], "O52": [9.3, 7.19, 0.29], "O55": [9.5, 3.11, 6.93], "O56": [4.86, 0.82, 0.28], "O58": [7.46, 7.87, 1.86], "O60": [1.82, 10.39, 9.89], "O61": [8.25, 5.28, 2.96], "O63": [6.66, 2.53, 9.51], "O67": [3.74, 1.38, 5.73], "O69": [5.48, -1.54, 10.32], "O71": [7.05, 8.95, 5.21], "O73": [3.45, 1.27, 8.16], "O75": [2.18, 2.81, 4.58], "O83": [6.27, 9.88, 3.0], "O88": [5.88, 11.38, 8.6], "O89": [2.0, 9.71, 5.86], "O90": [5.45, 1.41, 3.69], "Zr91": [2.97, 0.45, 1.16], "Zr95": [4.55, -0.08, 6.98], "Zr98": [5.3, 7.97, 8.93], "Zr101": [8.23, 9.16, 3.51], "Zr102": [10.59, 6.58, 9.66], "Zr103": [5.36, 8.58, 1.84], "Zr104": [5.39, 7.87, 5.61], "Zr106": [4.5, 2.65, 9.48], "Zr108": [6.71, 2.95, 3.48], "Zr109": [2.99, 3.1, 6.72], "La110": [7.91, 9.67, 7.49]}}]}